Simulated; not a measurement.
{"formula": "GaP", "space_group": "F-43m", "property": "an insulator's quasiparticle gap, as photoemission measures it", "method": {"name": "G₀W₀, starting from the crystal as relaxed in r²SCAN", "program": "dft", "settings": {"start": "PBE"}, "as_run": ["G₀W₀ from PBE, by the DFT code, on the structure that r²SCAN relaxed in the DFT code, with the screening's full dependence on frequency and without spin–orbit coupling or phonons."], "by_quantity": ["band gap, least direct gap: G₀W₀ from PBE"], "in_general": "One step of many-body perturbation theory corrects a starting functional's band edges for screened exchange and correlation. Excitons, phonons and spin–orbit coupling, which usually lower absorption edges, are left out. Started from r²SCAN it averaged 0.1 eV above 24 simple solids' measured gaps, and started from HSE06 0.3, scattering by 0.2. From r²SCAN, shallow filled d levels left gaps too narrow, by 1.4 eV in CuCl and 0.5 in ZnO, probably partly because our basis is incomplete. The DFT code calculates the quasiparticle levels. Our own scripts extrapolate them in plane waves and k-points, interpolate the corrections onto the crystal's denser bands, and for heavy atoms may estimate spin–orbit coupling from its effect in r²SCAN.", "caveats": ["One step of GW depends on its start. From PBE it usually leaves gaps too narrow, most with shallow filled d levels, or where it more than doubles PBE's gap."]}, "notes": ["G₀W₀ from PBE, by the DFT code, on the structure that r²SCAN relaxed in the DFT code, with the screening's full dependence on frequency and without spin–orbit coupling or phonons."], "caution": "Some of these results are doubtful; see the notes after them.", "structure": {"cell": {"a": 5.451}, "sites": [["Ga", "4a", 0, 0, 0], ["P", "4c", 0.25, 0.25, 0.25]], "relaxed_in": "r²SCAN", "starting_structure": "a measured one from the Crystallography Open Database"}, "values": {"band_gap_by_G₀W₀_from_PBE_in_eV": 2.26, "least_direct_gap_by_G₀W₀_from_PBE_in_eV": 2.65, "excess_of_the_least_direct_gap_over_the_band_gap_by_G₀W₀_from_PBE_in_eV": 0.39}, "notes_on_the_results": {"notes": ["Band gap by G₀W₀: 2.26 eV, indirect, from Γ to a point near k = (0.88, 0, 0). The least direct gap is 2.65 eV, at Γ. Here k is in the reciprocal axes of the conventional cell.", "In PBE, G₀W₀'s two edge states lie 1.60 eV apart. With bare exact exchange in place of PBE's exchange and correlation they would lie 7.0 eV apart, so screening takes back 4.7 eV. The quasiparticles' weights Z are 0.77 at the top and 0.79 at the bottom.", "Convergence: 512 k-points, with the screening and the empty bands cut off at 100 eV, give an unconverged 2.09 eV. Extrapolating the mesh, from 128 and 512 points, changes that by +0.01 eV. Extrapolating the basis, by runs with harder PAW files and cutoffs of up to 600 eV on a coarser mesh, changes it by +0.16 eV. An edge lies between the mesh's points, where the correction is interpolated. The numerical error is about ±0.07 eV, mostly from the basis.", "Spin–orbit coupling narrows r²SCAN's gap by 0.03 eV."], "on_the_method": {"caveats": ["An edge lies between the mesh's points, where the correction is interpolated. The numerical error is about ±0.07 eV, mostly from the basis."], "uncertainty_of_the_calculation": {"band gap": "0.07 eV"}}}, "run_times": {"this_calculation": ["G₀W₀@PBE quasiparticle energies with their ground state, 7 runs (2 atoms): from 2 s (2×2×2 k-mesh, 101 bands, 100 eV screening cutoff) to 3.5 min (2×2×2 k-mesh, 1,365 bands, 600 eV screening cutoff) on 4 vCPUs (AMD EPYC), summing to 7.6 min.", "r²SCAN single point with band energies, 2 runs (2 atoms, 6×6×6 k-mesh): 1 s (bands at 25 k-points) and 1 s (bands at 2 k-points) on 4 vCPUs (Intel Xeon).", "r²SCAN+SOC single point with band energies (2 atoms, 6×6×6 k-mesh, with a search for the band edges over many further k-points): 7 s on 4 vCPUs (Intel Xeon).", "Together these used 31 vCPU-minutes."]}}